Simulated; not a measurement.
{"formula": "BaSrF4", "space_group": "R-3m", "property": "band gap under pressure", "method": {"name": "r²SCAN, from cells of slightly less and more volume with the shape and atoms relaxed, at 0 K", "program": "dft", "known_error": "In our tests of r²SCAN on nine mostly stiff crystals without moments, the gap's dE/d ln V was on average 1.0 eV from the measured one and its dE/dP 7 meV per GPa, though a soft crystal's error per GPa can be many times that."}, "notes": ["The remaining notes are on the crystal's structure and ground state.", "The gap of a halide in r²SCAN is typically 25 to 35% too narrow, by our tests."], "structure": {"cell": {"a": 4.244, "c": 20.75}, "sites": [["Ba", "3a", 0, 0, 0], ["Sr", "3b", 0, 0, 0.5], ["F", "6c", 0, 0, 0.1296], ["F", "6c", 0, 0, 0.3801]], "relaxed_in": "r²SCAN", "starting_structure": "a calculated one from the Alexandria database"}, "values": {"gap_slope_with_pressure_meV_per_GPa": 73.3, "gap_slope_with_log_volume_eV": -4.9, "least_direct_gap_slope_with_log_volume_eV": -4.86, "hydrostatic_bulk_modulus_GPa": 66.9}, "ground_state": {"method": "r²SCAN", "program": "dft", "energy_above_hull_meV_per_atom": 17, "band_gap_eV": 7.32, "magnetic_order": "none"}, "notes_on_the_results": {"notes": ["With 2% less and more volume (steps of 0.02 in ln V), and the shape and atoms relaxed, the pressure changes by +1.40 and −1.27 GPa, which is a bulk modulus of 66.9 GPa. Each 1% of volume changes a by 0.35% and c by 0.31%.", "The r²SCAN gap changes by +98 meV when squeezed and by −98 meV when stretched, so dE/d ln V is −4.90 eV and dE/dP is 73.3 meV per GPa.", "The least direct gap changes by +98 meV when squeezed and by −97 meV when stretched, so its dE/d ln V is −4.86 eV and its dE/dP is 72.7 meV per GPa."]}, "run_times": {"this_property": ["r²SCAN relaxation in a fixed cell, 5 runs (6 atoms, 392 k-points): from 10 s (1 step) to 17 s (3 steps) on 4 vCPUs (Intel Xeon), summing to 70 s.", "r²SCAN single point with band energies, 3 runs (6 atoms, 108 k-points, bands at 39 k-points): 7 to 8 s each on 4 vCPUs (Intel Xeon), summing to 23 s.", "Together these used 6.2 vCPU-minutes."]}}